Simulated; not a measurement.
{"material": "amorphous La₂O₃", "defect": "Rh in place of La", "method": "These results are calculated by density functional theory, in the hybrid HSE06 unless a key names another functional. The film is modelled by 6 periodic cells, with no surface, which were chosen from 9 for a low energy and a wide gap. First the learned potential PET-MAD-S 1.6 quenched them from the melt at about 400 K/ps, with springs to keep hot anions from pairing. r²SCAN then aged each by keeping whichever of over 100 local disturbances lowered it, and r²SCAN+rVV10 relaxed it to zero stress. Plain r²SCAN then relaxed its atoms once more. Each site is a random La atom of a cell. The film only relaxes about the defect, and isn't melted or annealed with it, so an impurity that was there during growth may be bonded otherwise. Our plane-wave PAW DFT code relaxed each charge at fixed volume and spin, first in r²SCAN (500 eV) from distorted starts and from the neighbouring charges' structures, and then in HSE06 (450 eV) from the best of those, at Γ. Spin–orbit coupling and zero-point motion are left out. Charged cells have Kumagai and Oba's correction, and vertical levels that of Gake et al., both in our own code, with the film's dielectric constants from perturbation theory in r²SCAN, at Γ in one to three of its cells.", "known_error": "In our tests, mostly on vacancies, H and main-group guests in oxides and nitrides, a site's thermodynamic level in HSE06 moved by 0.05 eV in VASP at the same structures (root mean square), by 0.2 in a cell four times as large, and by 0.2 with 60% more starts, which moved a mean of six sites by 0.1. Most hardly moved, and a few by 1 eV or more. Those starts moved HSE06's vertical levels by 0.4 eV, and formation energies in both HSE06 and r²SCAN by 0.2, apart from two sites in Si₃N₄. Where we compared them, HSE06's gaps of such cells lay from about 1.5 eV under measured ones (SiO₂ and AlN) to about 1 over (Nb₂O₅), so whether a level near an edge is in a real film's gap isn't settled.", "check_against_measurements": "In HSE06, eleven vertical levels in amorphous oxides were 0.9 eV from measured absorption, photoemission and detrapping energies (root mean square), which misses our bar of 0.6, though an absorption also has the attraction that these leave out. The error in a change was 1.2 eV, against 2.1 for predicting none. HSE06's thermodynamic levels in two silicate glasses failed against redox potentials in melts: under 80% of pairs were in order, and changes were worse than predicting none. A melt compensates each charge and these cells don't, and the errors follow the defect's charge, by about 1 eV for each unit.", "definitions": "A level is the Fermi level at which two relaxed charges are equal in energy, whatever barrier lies between them. A vertical level keeps the atoms of its first charge, and has no attraction between electron and hole. Each method's edges are its own highest filled and lowest empty levels of the same cell with nothing added. They can be tail states, and they and the film's own traps can lie on the miscoordinated atoms that a fast quench leaves. U is the level at which a charge gains an electron less that at which it loses one. It is given only at sites where every carrier is on or beside the defect, and the spin on the Rh changes in both steps with no bond between anions made or broken, so its mean needn't be the difference of the mean levels. A carrier counts as spread if under about half of it lies in a sphere of 15 atoms' volume. So small a cell can't hold a shallow, hydrogen-like state. A state with no unpaired electron is spin-restricted. Each method has its own state of each charge, which is the lowest that it found, except that one with a spread carrier has to be 0.7 eV lower to count, and one with a carrier trapped elsewhere 0.5 eV. Charges that weren't tried can be lower, as the film itself can trap further carriers. A bond is any contact within 0.45 Å of the covalent radii's sum that no third atom bridges at over 80°. Formation energies have the Fermi level at the method's own valence edge, and exchange atoms with fcc Rh and double hcp La. They leave out what the glass itself gained, where undoing the defect shows a gain. If the Rh held all the change, its formal valence would be the charge plus 3. An atom's spin or share is that in its Voronoi cell.", "charges_tried": ["+1", "0", "−1", "−2"], "site": "4 of 6", "place_angstrom": [8.71, 5.43, 1.19], "bonds_of_the_La_that_was_there_in_r2scan": "O at 2.29, O at 2.42, O at 2.44, O at 2.45, O at 2.51, O at 2.88 Å", "the_host_cells_atoms_by_number_of_bonds_in_r2scan": {"La": {"5": 1, "6": 29, "7": 12}, "O": {"3": 2, "4": 48, "5": 13}}, "structure_before_relaxing_made_from_the_r2scan_host": {"lattice_angstrom": [[11.757, 0.444, 0.135], [0.454, 12.668, -0.64], [0.139, -0.635, 12.331]], "positions_angstrom": {"La1": [9.55, 11.95, 7.87], "La2": [7.86, 2.36, 2.75], "La3": [1.95, 3.36, 6.98], "La4": [11.93, 8.4, 2.04], "La5": [4.25, 1.99, 0.21], "La6": [7.84, 1.66, 11.31], "La7": [10.74, 0.7, 5.07], "La8": [5.92, 7.7, 11.26], "La9": [7.96, 8.59, 8.49], "La10": [1.58, 0.22, 9.69], "La11": [5.89, 8.88, 5.01], "La12": [4.77, 3.44, 4.09], "La13": [8.48, 4.96, 9.33], "La14": [11.64, 6.86, 7.69], "La15": [9.58, 9.23, 5.08], "La16": [0.75, 4.05, 10.49], "La17": [1.77, 1.39, 3.23], "La18": [6.97, 2.6, 7.31], "La19": [8.02, 5.66, 5.15], "La20": [7.64, 12.29, 4.85], "La21": [10.27, 7.35, 11.23], "La22": [2.16, 4.77, 1.53], "La23": [5.25, -0.96, 9.1], "La24": [11.74, 10.65, 10.45], "La25": [5.3, 6.48, 2.18], "La26": [1.14, 10.42, 6.13], "La27": [3.4, 10.69, 11.77], "La28": [4.45, 4.34, 10.56], "La29": [5.99, 12.09, 1.92], "La30": [3.02, 10.23, 2.89], "La31": [3.41, 8.79, 8.27], "La32": [8.03, 10.83, 11.3], "La33": [2.44, 7.03, 4.78], "La34": [10.4, 11.67, 1.53], "La35": [8.1, 8.89, 1.88], "La36": [10.56, 2.59, 7.92], "La37": [-0.41, 4.47, 4.18], "La38": [3.42, 0.09, 6.18], "La39": [2.16, 7.85, -0.99], "La40": [11.33, 1.46, 12.9], "La41": [5.42, 6.02, 7.64], "O42": [1.22, 5.28, 5.9], "O43": [2.26, 9.37, 10.19], "O44": [12.27, 3.6, 2.28], "O45": [11.42, 0.79, 2.72], "O46": [8.13, 8.54, 11.21], "O47": [9.83, 7.42, 1.35], "O48": [8.14, 11.16, 1.25], "O49": [3.04, 2.19, 5.17], "O50": [7.15, 7.37, 3.6], "O51": [9.23, 4.46, 3.45], "O52": [9.61, 6.99, 8.87], "O53": [2.68, 3.68, -0.59], "O54": [0.21, 11.49, 8.22], "O55": [11.57, 2.82, 5.55], "O56": [4.14, 5.89, 12.44], "O57": [7.67, 10.12, 3.98], "O58": [8.8, 4.18, 7.06], "O59": [11.78, 2.26, 10.63], "O60": [3.45, 11.12, 7.32], "O61": [9.78, 4.99, 11.3], "O62": [6.14, 4.03, 8.84], "O63": [3.19, -0.22, 2.12], "O64": [0.87, 6.11, 3.08], "O65": [4.05, 6.95, 9.64], "O66": [11.14, 9.86, 0.01], "O67": [1.39, 9.01, 4.0], "O68": [4.2, 7.62, 6.37], "O69": [7.09, 7.39, 6.56], "O70": [13.69, 14.31, 7.12], "O71": [5.5, 10.52, 0.1], "O72": [5.76, 9.51, 9.17], "O73": [6.49, 4.34, 2.66], "O74": [6.12, 1.35, 4.09], "O75": [7.22, -0.28, 10.12], "O76": [0.99, 5.61, 12.44], "O77": [6.4, 1.03, 0.96], "O78": [5.87, 2.76, 11.55], "O79": [8.88, 1.02, 6.71], "O80": [3.78, -0.25, 10.81], "O81": [12.29, 7.08, 9.96], "O82": [5.61, 0.5, 7.2], "O83": [6.84, 6.63, 9.42], "O84": [1.34, 8.31, 6.98], "O85": [6.98, 7.05, 0.62], "O86": [3.42, 2.74, 2.22], "O87": [8.81, 0.43, 3.86], "O88": [9.71, -0.54, 12.38], "O89": [10.12, 6.95, 5.48], "O90": [10.69, 11.2, 5.74], "O91": [6.01, 4.39, 5.95], "O92": [0.95, -0.69, 11.87], "O93": [3.63, 5.39, 3.43], "O94": [8.66, 2.35, 9.26], "O95": [4.29, 8.31, 3.43], "O96": [7.96, 10.53, 6.83], "O97": [9.0, 3.03, 0.78], "O98": [5.02, 11.23, 4.12], "O99": [2.27, 9.46, 0.83], "O100": [10.22, 9.7, 2.94], "O101": [9.67, 10.15, 9.38], "O102": [11.62, 4.51, 8.41], "O103": [2.73, 4.11, 9.02], "O104": [1.92, 11.98, 4.32], "Rh105": [8.71, 5.43, 1.19]}}, "gap_in_hse06_ev": 4.81, "gap_in_r2scan_ev": 3.78, "levels": [{"charges": "+1/0", "above_valence_edge_in_hse06_ev": 1.33, "below_conduction_edge_in_hse06_ev": 3.49, "above_valence_edge_in_r2scan_ev": 0.9}, {"charges": "0/−1", "above_valence_edge_in_hse06_ev": 2.39, "below_conduction_edge_in_hse06_ev": 2.43, "above_valence_edge_in_r2scan_ev": 1.82}, {"charges": "−1/−2", "above_valence_edge_in_hse06_ev": 3.04, "below_conduction_edge_in_hse06_ev": 1.77, "above_valence_edge_in_r2scan_ev": 2.38}], "vertical_levels": [{"from_charge": "+1", "to_charge": "0", "above_valence_edge_in_hse06_ev": 2.34, "below_conduction_edge_in_hse06_ev": 2.47}, {"from_charge": "0", "to_charge": "+1", "above_valence_edge_in_hse06_ev": 0.37, "below_conduction_edge_in_hse06_ev": 4.44}, {"from_charge": "0", "to_charge": "−1", "above_valence_edge_in_hse06_ev": 3.44, "below_conduction_edge_in_hse06_ev": 1.37}, {"from_charge": "−1", "to_charge": "0", "above_valence_edge_in_hse06_ev": 1.32, "below_conduction_edge_in_hse06_ev": 3.5}, {"from_charge": "−1", "to_charge": "−2", "above_valence_edge_in_hse06_ev": 4.21, "below_conduction_edge_in_hse06_ev": 0.6}, {"from_charge": "−2", "to_charge": "−1", "above_valence_edge_in_hse06_ev": 2.04, "below_conduction_edge_in_hse06_ev": 2.77}], "u_by_charge_in_hse06_ev": {"0": 1.06, "−1": 0.65}, "gained_by_the_glass_itself_in_hse06_ev": 0.12, "gained_by_the_glass_itself_in_r2scan_ev": 0.21, "states_in_hse06": [{"charge": "+1", "unpaired_electrons": 3, "carriers": "on or beside the defect", "lowest_of_the_charges_tried_at_fermi_levels": "below 1.33 eV", "formation_energy_in_r2scan_ev": 6.53, "correction_included_in_hse06_ev": -0.01, "bonds_of_the_added_Rh": "O at 1.86, O at 1.88, O at 1.92, O at 1.96 Å", "atoms_with_most_spin": [{"atom": "Rh105", "spin": 1.8}, {"atom": "O51", "spin": 0.42, "from_the_added_atom_angstrom": 1.9, "bonds": "Rh at 1.86, La at 2.54, La at 2.64, La at 3.15 Å"}, {"atom": "O47", "spin": 0.31, "from_the_added_atom_angstrom": 1.9, "bonds": "Rh at 1.88, La at 2.48, La at 2.57, La at 2.70 Å"}, {"atom": "O61", "spin": 0.25, "from_the_added_atom_angstrom": 1.9, "bonds": "Rh at 1.92, La at 2.53, La at 2.60, La at 3.09 Å"}], "unpaired_electrons_tried_in_either_method": [1, 3, 5], "starts": {"HSE06": 1, "r²SCAN": 11}, "largest_force_ev_per_angstrom": 0.032, "relaxed_positions_of_atoms_that_moved_over_0.15_angstrom": {"La1": [9.51, 12.16, 7.86], "La2": [7.65, 2.35, 2.6], "La3": [2.48, 3.55, 7.1], "La6": [7.71, 2.27, 11.08], "La7": [10.52, 0.77, 5.05], "La8": [5.98, 7.98, 11.09], "La9": [8.03, 8.74, 8.41], "La12": [4.65, 3.34, 4.24], "La13": [8.69, 5.06, 9.07], "La14": [11.81, 6.86, 7.79], "La18": [6.83, 2.58, 7.48], "La19": [8.07, 5.82, 4.88], "La28": [4.49, 4.41, 10.69], "La32": [8.07, 11.09, 11.3], "La36": [11.0, 2.46, 8.07], "La41": [5.62, 6.04, 7.59], "O46": [8.18, 8.72, 10.97], "O47": [9.76, 7.1, 1.22], "O49": [2.82, 2.1, 5.11], "O51": [9.47, 4.9, 2.83], "O52": [9.74, 7.18, 8.77], "O54": [0.2, 11.67, 8.16], "O55": [11.14, 2.86, 5.65], "O56": [3.98, 5.7, 12.56], "O58": [7.69, 4.69, 6.93], "O61": [9.56, 4.91, 11.44], "O62": [6.46, 3.7, 9.45], "O63": [3.13, -0.37, 2.17], "O69": [7.25, 7.57, 6.39], "O70": [13.9, 14.59, 7.3], "O71": [5.52, 10.89, -0.23], "O72": [5.76, 9.53, 8.95], "O73": [6.67, 4.28, 3.48], "O74": [5.98, 1.3, 3.99], "O75": [7.18, 0.13, 10.15], "O78": [5.81, 3.01, 12.08], "O79": [8.61, 1.02, 6.64], "O83": [7.0, 6.66, 9.33], "O85": [6.51, 7.75, 0.72], "O87": [8.69, 0.51, 3.75], "O88": [9.79, -0.52, 12.52], "O89": [10.19, 6.82, 5.3], "O91": [4.79, 3.94, 6.66], "O94": [8.9, 2.52, 9.04], "O96": [7.84, 10.79, 6.95], "O97": [9.04, 3.37, 0.7], "O100": [10.26, 9.51, 2.92], "O101": [9.65, 10.42, 9.37], "O102": [11.26, 4.58, 8.58], "O103": [2.59, 4.41, 9.23], "Rh105": [9.42, 5.27, 1.01]}}, {"charge": "0", "unpaired_electrons": 2, "carriers": "on or beside the defect", "lowest_of_the_charges_tried_at_fermi_levels": "above 1.33 eV and below 2.39 eV", "formation_energy_in_r2scan_ev": 7.43, "bonds_of_the_added_Rh": "O at 1.88, O at 1.92, O at 2.03, O at 2.09 Å", "atoms_with_most_spin": [{"atom": "Rh105", "spin": 1.4}, {"atom": "O51", "spin": 0.32, "from_the_added_atom_angstrom": 1.9, "bonds": "Rh at 1.88, La at 2.48, La at 2.60, La at 3.10 Å"}, {"atom": "O61", "spin": 0.23, "from_the_added_atom_angstrom": 1.9, "bonds": "Rh at 1.92, La at 2.51, La at 2.58, La at 3.06 Å"}], "unpaired_electrons_tried_in_either_method": [0, 2, 4], "starts": {"HSE06": 1, "r²SCAN": 15}, "largest_force_ev_per_angstrom": 0.013, "relaxed_positions_of_atoms_that_moved_over_0.15_angstrom": {"La1": [9.51, 12.16, 7.87], "La2": [7.68, 2.39, 2.58], "La3": [2.48, 3.54, 7.09], "La4": [11.9, 8.23, 2.05], "La6": [7.72, 2.28, 11.12], "La7": [10.52, 0.77, 5.05], "La8": [5.97, 8.01, 11.08], "La9": [8.03, 8.73, 8.41], "La12": [4.65, 3.33, 4.23], "La13": [8.69, 5.06, 9.1], "La14": [11.8, 6.85, 7.8], "La18": [6.83, 2.59, 7.5], "La19": [8.09, 5.82, 4.85], "La32": [8.07, 11.1, 11.31], "La36": [10.98, 2.46, 8.07], "La41": [5.64, 6.04, 7.58], "O46": [8.17, 8.72, 10.98], "O47": [9.79, 7.25, 1.21], "O49": [2.82, 2.09, 5.11], "O51": [9.48, 4.91, 2.85], "O52": [9.73, 7.18, 8.76], "O54": [0.2, 11.67, 8.16], "O55": [11.14, 2.86, 5.65], "O56": [3.97, 5.68, 12.57], "O58": [7.7, 4.69, 6.93], "O61": [9.58, 4.93, 11.44], "O62": [6.45, 3.73, 9.45], "O63": [3.15, -0.38, 2.17], "O69": [7.24, 7.57, 6.39], "O70": [13.89, 14.58, 7.28], "O71": [5.55, 10.96, -0.28], "O72": [5.75, 9.53, 8.94], "O73": [6.65, 4.3, 3.48], "O74": [5.98, 1.29, 4.0], "O75": [7.18, 0.14, 10.15], "O78": [5.79, 3.02, 12.08], "O79": [8.61, 1.03, 6.65], "O83": [6.99, 6.67, 9.33], "O85": [6.42, 7.84, 0.75], "O87": [8.69, 0.53, 3.75], "O88": [9.8, -0.55, 12.51], "O89": [10.19, 6.85, 5.27], "O91": [4.79, 3.93, 6.66], "O94": [8.89, 2.53, 9.05], "O96": [7.85, 10.79, 6.95], "O97": [9.02, 3.24, 0.69], "O101": [9.65, 10.42, 9.37], "O102": [11.24, 4.58, 8.58], "O103": [2.58, 4.39, 9.22], "Rh105": [9.43, 5.26, 1.01]}}, {"charge": "−1", "unpaired_electrons": 1, "carriers": "on or beside the defect", "lowest_of_the_charges_tried_at_fermi_levels": "above 2.39 eV and below 3.04 eV", "formation_energy_in_r2scan_ev": 9.25, "correction_included_in_hse06_ev": 0.13, "bonds_of_the_added_Rh": "O at 2.02, O at 2.05, O at 2.11, O at 2.11 Å", "atoms_with_most_spin": [{"atom": "Rh105", "spin": 0.86}], "other_minima": [{"uncorrected_energy_over_this_in_hse06_ev": 0.43, "unpaired_electrons": 3}], "unpaired_electrons_tried_in_either_method": [1, 3], "starts": {"HSE06": 2, "r²SCAN": 22}, "largest_force_ev_per_angstrom": 0.005, "relaxed_positions_of_atoms_that_moved_over_0.15_angstrom": {"La1": [9.53, 12.15, 7.88], "La2": [7.75, 2.5, 2.6], "La3": [2.46, 3.53, 7.08], "La4": [11.78, 8.13, 2.1], "La6": [7.72, 2.3, 11.12], "La7": [10.54, 0.74, 5.05], "La8": [5.97, 8.03, 11.08], "La9": [8.05, 8.73, 8.43], "La12": [4.65, 3.33, 4.23], "La13": [8.71, 5.06, 9.11], "La14": [11.83, 6.84, 7.82], "La17": [1.76, 1.25, 3.17], "La18": [6.84, 2.6, 7.49], "La19": [8.1, 5.8, 4.77], "La32": [8.08, 11.12, 11.31], "La36": [10.98, 2.44, 8.07], "La41": [5.69, 6.02, 7.55], "O44": [12.34, 3.46, 2.32], "O46": [8.19, 8.72, 11.02], "O47": [9.74, 7.26, 1.26], "O49": [2.82, 2.07, 5.1], "O51": [9.43, 4.68, 3.0], "O52": [9.75, 7.18, 8.75], "O54": [0.21, 11.64, 8.17], "O55": [11.18, 2.81, 5.67], "O56": [3.94, 5.65, 12.57], "O58": [7.7, 4.69, 6.87], "O61": [9.61, 4.95, 11.36], "O62": [6.43, 3.78, 9.4], "O63": [3.18, -0.36, 2.14], "O64": [0.96, 5.98, 3.12], "O68": [4.31, 7.52, 6.4], "O69": [7.28, 7.62, 6.39], "O70": [13.89, 14.55, 7.27], "O71": [5.61, 11.03, -0.32], "O72": [5.75, 9.52, 8.94], "O73": [6.57, 4.36, 3.4], "O75": [7.19, 0.14, 10.14], "O78": [5.78, 3.04, 12.03], "O79": [8.64, 1.02, 6.65], "O83": [7.0, 6.7, 9.32], "O85": [6.36, 7.89, 0.77], "O87": [8.71, 0.55, 3.75], "O88": [9.84, -0.6, 12.5], "O89": [10.18, 6.89, 5.17], "O91": [4.78, 3.93, 6.66], "O94": [8.88, 2.54, 9.04], "O96": [7.85, 10.8, 6.97], "O97": [9.03, 3.14, 0.66], "O99": [2.55, 9.47, 0.73], "O101": [9.66, 10.41, 9.38], "O102": [11.23, 4.57, 8.57], "O103": [2.52, 4.38, 9.22], "Rh105": [9.41, 5.19, 1.01]}}, {"charge": "−2", "unpaired_electrons": 0, "carriers": "on or beside the defect", "lowest_of_the_charges_tried_at_fermi_levels": "above 3.04 eV", "formation_energy_in_r2scan_ev": 11.63, "correction_included_in_hse06_ev": 0.34, "bonds_of_the_added_Rh": "O at 2.11, O at 2.13, O at 2.15, O at 2.30 Å", "other_minima": [{"uncorrected_energy_over_this_in_hse06_ev": 0.27, "unpaired_electrons": 2}], "unpaired_electrons_tried_in_either_method": [0, 2, 4], "starts": {"HSE06": 2, "r²SCAN": 18}, "largest_force_ev_per_angstrom": 0.033, "relaxed_positions_of_atoms_that_moved_over_0.15_angstrom": {"La1": [9.53, 12.27, 7.91], "La2": [7.8, 2.52, 2.6], "La3": [2.43, 3.51, 7.04], "La4": [11.43, 7.76, 2.32], "La6": [7.83, 2.72, 11.09], "La7": [10.57, 0.71, 5.05], "La8": [6.0, 8.11, 10.98], "La9": [8.12, 8.85, 8.36], "La12": [4.66, 3.33, 4.19], "La13": [8.79, 5.22, 8.89], "La14": [12.07, 6.83, 8.01], "La16": [0.63, 4.02, 10.67], "La17": [1.8, 1.21, 3.16], "La18": [6.83, 2.68, 7.45], "La19": [8.1, 5.83, 4.53], "La21": [10.11, 7.35, 11.3], "La23": [5.41, -0.78, 9.08], "La28": [4.31, 4.5, 10.6], "La30": [2.91, 10.11, 2.91], "La32": [8.09, 11.25, 11.31], "La35": [7.96, 8.89, 1.82], "La36": [10.98, 2.45, 8.08], "La37": [-0.35, 4.24, 4.13], "La39": [2.07, 7.88, -0.77], "La41": [5.65, 5.98, 7.58], "O42": [1.28, 5.2, 6.02], "O44": [12.36, 3.42, 2.36], "O46": [8.22, 8.77, 11.05], "O47": [9.49, 7.19, 1.17], "O49": [2.83, 2.06, 5.07], "O50": [6.94, 7.47, 3.44], "O51": [9.4, 4.37, 3.12], "O52": [9.89, 7.31, 8.58], "O54": [0.21, 11.64, 8.17], "O55": [11.27, 2.77, 5.71], "O56": [3.82, 5.65, 12.56], "O58": [7.65, 4.8, 6.71], "O61": [9.33, 4.87, 11.17], "O62": [6.31, 4.02, 9.23], "O63": [3.2, -0.39, 2.16], "O64": [1.03, 5.83, 3.2], "O65": [4.19, 6.94, 9.7], "O67": [1.35, 8.87, 4.12], "O68": [4.41, 7.56, 6.4], "O69": [7.66, 7.95, 6.16], "O70": [13.91, 14.55, 7.27], "O71": [5.64, 11.09, -0.36], "O72": [5.79, 9.62, 8.92], "O73": [6.53, 4.41, 3.3], "O75": [7.22, 0.3, 10.15], "O76": [0.89, 5.55, 12.63], "O77": [6.4, 1.14, 1.08], "O78": [5.75, 3.16, 11.93], "O79": [8.67, 1.09, 6.65], "O80": [3.81, -0.11, 10.72], "O81": [12.2, 7.0, 10.25], "O82": [5.45, 0.66, 7.19], "O83": [7.1, 6.86, 9.15], "O84": [1.5, 8.29, 7.09], "O85": [6.2, 8.0, 0.71], "O86": [3.51, 2.62, 2.18], "O87": [8.75, 0.54, 3.75], "O88": [9.89, -0.64, 12.5], "O89": [10.17, 6.99, 4.45], "O91": [4.73, 3.97, 6.61], "O94": [8.82, 2.71, 8.92], "O95": [4.16, 8.22, 3.45], "O96": [7.8, 11.0, 7.01], "O97": [9.04, 2.99, 0.62], "O98": [4.88, 11.16, 4.13], "O99": [2.6, 9.56, 0.72], "O101": [9.63, 10.51, 9.37], "O102": [11.21, 4.58, 8.55], "O103": [2.38, 4.47, 9.15], "O104": [1.8, 11.89, 4.43], "Rh105": [9.31, 5.06, 0.92]}}]}